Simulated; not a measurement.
{"formula": "NiIrO4", "space_group": "Cmmm", "property": "optical response and colour of a metal", "method": {"name": "r²SCAN+U (U = 2.4 eV on Ni)", "program": "dft", "known_error": "In our tests on 21 metals, its reflectance near 633 nm missed the measured one by 4 percentage points in the median, but by 19 to 28 in copper, TiN and AuAl₂, and in an earlier test by 38 in VN."}, "notes": ["The spectrum is that of independent particles, without local fields or spin–orbit coupling. The free electrons' damping isn't calculated, but taken as 0.1 eV. The transitions between bands are smeared by 0.1 eV, and their lifetimes, which would smooth peaks and dips, are left out.", "A reflectance is a flat surface's at normal incidence, and the colour is that of its mirror reflection in daylight. They and ε are means over polarisations. The film is free-standing and has that mean ε, and the sunlight is AM1.5G. The sphere is far smaller than the wavelength, and a value for a range is a mean over photon energy.", "These are the figures of the magnetic order that is given, and can change much with that order. The plasma energy and colour can be far off if the moments are false.", "The remaining notes are on the crystal's structure and ground state.", "r²SCAN+U can choose the wrong magnetic order, or give one to a crystal that really has none."], "caution": "Some of these results are doubtful; see the notes after them.", "structure": {"cell": {"a": 6.234, "b": 6.464, "c": 3.083}, "sites": [["Ni", "2a", 0, 0, 0], ["Ir", "2c", 0.5, 0, 0.5], ["O", "4h", 0.205, 0, 0.5], ["O", "4i", 0, 0.3095, 0]], "relaxed_in": "r²SCAN+U (U = 2.4 eV on Ni)", "starting_structure": "a calculated one from the Open Quantum Materials Database"}, "values": {"unscreened_plasma_energy_of_free_electrons_eV": null, "polarisation_of_plasmon_and_onset": "none, as they are those of the mean ε", "lowest_plasmon_eV": null, "interband_onset_eV": null, "reflectance_percent": {"450 nm": 32, "550 nm": 45, "633 nm": 40, "650 nm": 40}, "permittivity_at_633_nm": {"ε1": 5.5, "ε2": 13}, "interband_ε2": {"0.5 eV": 7.2, "0.75 eV": 15, "1 eV": 15, "1.25 eV": 11, "1.5 eV": 12, "2 eV": 13, "3 eV": 4.4, "5 eV": 3.0}, "colour_CIELAB": {"L*": 71, "a*": -7, "b*": 10, "C*": 12}, "sunlight_absorbed_by_an_opaque_piece_percent": 61, "daylight_through_a_10_nm_film_percent": 34, "width_of_hyperbolic_range_eV": 0.28, "absorption_of_a_small_sphere_in_water_um2_per_um3": {"400 to 700 nm": 18, "700 to 1350 nm": 5.2}, "mean_interband_ε2_from_800_to_2500_nm": 13}, "ground_state": {"method": "r²SCAN+U", "program": "dft", "energy_above_hull_meV_per_atom": 0, "magnetic_order": "antiferromagnetic"}, "notes_on_the_results": {"notes": ["In this method it is a semimetal, whose few free carriers depend on how the Fermi level is smeared. Their plasma energy comes out about 1.1 eV (1.4 along a, 0.8 along b and 1.1 along c), which is too rough to count as a value, and the plasmon gets none either.", "Up to 8 eV, the mean ε₂ of the transitions between bands has local peaks of 16 at 0.9 eV, 15 at 2.1 eV, 4.8 at 4.2 eV and 6.1 at 7.2 eV. It is already over 1 at 0.3 eV, the lowest energy that is looked at, so no onset is given.", "At 633 nm, by axis, ε is 9.6 + 20i along a, 5.9 + 3.8i along b and 0.89 + 15i along c. Depending on the polarisation, it reflects 49% along a, 22% along b and 48% along c, a contrast of 26 points by the unrounded values.", "Between 0.5 and 5 eV, a small sphere of it in water absorbs with its most prominent peak at 4.54 eV, where its cross-section for each volume is 48 μm² per μm³ and ε is −1.0 + 3.5i for the polarisation that absorbs most. The sphere's plasmon needs ε₁ near −3.5 and a small ε₂.", "From 3.13 eV to 3.41 eV the crystal is hyperbolic: ε₁ is negative for one polarisation and positive for another, and in both larger in size than ε₂. The loss matters least at 3.32 eV, where ε is −4.4 + 3.9i along a, 4.8 + 1.9i along b and 4.3 + 1.9i along c. Its lower end is set by the negative ε₁, and just beyond it ε is −6.2 + 6.2i along a. Its upper end is set by the negative ε₁, and just beyond it ε is −3.1 + 3.1i along a.", "The remaining notes are on the crystal's structure and ground state.", "The crystal's relaxation began in space group P2/m with 6 atoms in the primitive cell, and ended within 0.03 Å of the higher symmetry of space group Cmmm.", "The crystal comes out as a metal with its U, which suits insulators: a U favours moments, and an order of charges or orbitals that would open a gap can be missed.", "Spin–orbit coupling takes the ground state's density of states at the Fermi level from 0.26 to 0.13 per eV per atom."]}, "run_times": {"this_property": ["r²SCAN+U single point with independent-particle optics (12 atoms, 720 k-points, 360-point k-mesh for the optics, 122 bands, k·p interpolation between the k-points, spin-polarised): 63 s on 16 vCPUs (AMD EPYC)."]}}